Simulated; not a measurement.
{"formula": "Cs2KYF6", "space_group": "Fm-3m", "property": "electronic permittivity and Born charges", "method": {"name": "HSE06 perturbation theory, with the ions held, on the structure from r²SCAN", "program": "dft", "known_error": "In our tests of HSE06 on 19 crystals without moments, the electronic permittivity was typically 2% from the measured one, and at worst 35% too low."}, "notes": ["The indices and the reflectance, at normal incidence, hold well below the gap and above the vibrations, and the polarisability is by Clausius and Mossotti's relation.", "Tensors have x along a and y in the plane of a and b, and a Born tensor is that of the atom at its site's listed position, with a row for each direction of the field.", "The remaining notes are on the crystal's structure and ground state.", "The gap of a halide in r²SCAN is typically 25 to 35% too narrow, by our tests."], "caution": "Some of these results are doubtful; see the notes after them.", "structure": {"cell": {"a": 9.436}, "sites": [["Cs", "8c", 0.25, 0.25, 0.25], ["K", "4a", 0, 0, 0], ["Y", "4b", 0.5, 0.5, 0.5], ["F", "24e", 0.2704, 0, 0]], "relaxed_in": "r²SCAN", "starting_structure": "a measured one from the Crystallography Open Database"}, "values": {"electronic_permittivity": 2.09, "refractive_index": 1.44, "principal_refractive_indices": [1.445, 1.445, 1.445], "birefringence": 0.0, "reflectance_below_the_gap": 0.033, "electronic_polarisability_Å3_per_formula_unit": 13.3, "electronic_permittivity_tensor": [[2.09, 0, 0], [0, 2.09, 0], [0, 0, 2.09]], "born_charges_e": [{"site": "Cs", "mean": 1.29}, {"site": "K", "mean": 1.24}, {"site": "Y", "mean": 3.41}, {"site": "F", "mean": -1.2, "tensor": [[-1.63, 0, 0], [0, -0.99, 0], [0, 0, -0.99]]}]}, "ground_state": {"method": "r²SCAN", "program": "dft", "energy_above_hull_meV_per_atom": 0, "magnetic_order": "none"}, "notes_on_the_results": {"notes": ["The structure's stability wasn't tested in HSE06. In r²SCAN a vibration at Γ is imaginary, at 47i cm⁻¹."]}, "run_times": {"this_property": ["HSE06 single point (10 atoms, 16 k-points): 6 s on 16 vCPUs (AMD EPYC).", "HSE06 DFPT permittivity and Born charges with their ground state (10 atoms, 16 k-points, further k-points of its own for the field's response): 22 s on 16 vCPUs (AMD EPYC).", "Together these used 7.5 vCPU-minutes."]}}